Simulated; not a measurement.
{"formula": "Ti5WIr4", "space_group": "P4/mmm", "property": "Mössbauer parameters", "of": {"nucleus": "193Ir"}, "method": {"name": "r²SCAN", "program": "dft", "known_error": "These runs use's own PAW data, which differ from the ground state's."}, "notes": ["Spin–orbit coupling is left out, which can move the gradients at and beside W and Ir. In our tests it moved some heavy elements' by next to nothing, and Bi's in Bi₂Se₃ by over half."], "structure": {"cell": {"a": 3.149, "c": 15.199}, "sites": [["Ti", "1a", 0, 0, 0], ["Ti", "2g", 0, 0, 0.1985], ["Ti", "2g", 0, 0, 0.4001], ["W", "1d", 0.5, 0.5, 0.5], ["Ir", "2h", 0.5, 0.5, 0.0976], ["Ir", "2h", 0.5, 0.5, 0.2935]], "relaxed_in": "r²SCAN", "starting_structure": "a calculated one from the Alexandria database"}, "values": {"sites": {"Ir1": {"isomer_shift_mm_per_s": 1.36, "quadrupole_splitting_mm_per_s": -1.85, "Vzz_1e21_V_per_m2": -12.0, "asymmetry": 0, "Vzz_axis": "along c (towards a neighbouring Ir)"}, "Ir2": {"isomer_shift_mm_per_s": 1.33, "quadrupole_splitting_mm_per_s": -2.79, "Vzz_1e21_V_per_m2": -18.1, "asymmetry": 0, "Vzz_axis": "along c"}}, "mean_isomer_shift_mm_per_s": 1.35}, "ground_state": {"method": "r²SCAN", "program": "dft", "energy_above_hull_meV_per_atom": 78, "magnetic_order": "none"}, "notes_on_the_results": {"notes": ["The parameters are for atoms at rest. Velocities are for the γ ray of 73 keV. The splitting has the sign of eQVzz, for the ground level's tabulated quadrupole moment Q of +751 mb (Stone, IAEA, INDC(NDS)-0833, 2021). A site's number counts its element's sites in the structure's order.", "By Löwdin's projections in the DFT code, Ir1's d orbitals hold 8.02 electrons, and dxy + dx²−y² − (dxz + dyz)/2 − dz² is +0.06, with z along the axis of Vzz; Ir2's d orbitals hold 8.02 electrons, and dxy + dx²−y² − (dxz + dyz)/2 − dz² is +0.04, with z along the axis of Vzz. These counts move charge from anions to cations, so they compare only between sites with like neighbours, and to about 0.03 electron. A positive imbalance makes Vzz more positive, but uneven p orbitals, which aren't counted, often outweigh it.", "The isomer shift is against Ir metal, from the density at the nucleus by a straight line that is fitted to the measured shifts of 7 sites. So few sites make the known error itself unsure, and five of them are complex ions, which we calculated in salts of our own choice."]}, "run_times": {"this_property": ["r²SCAN single point with electric field gradients (10 atoms, 2,592 k-points): 43 s on 4 vCPUs (Intel Xeon).", "r²SCAN single point with electric field gradients on a coarser k-mesh as a check (10 atoms, 1,176 k-points): 59 s on 4 vCPUs (Intel Xeon).", "r²SCAN single point (10 atoms, 576 k-points): 26 s on 4 vCPUs (Intel Xeon).", "Together these used 8.5 vCPU-minutes."]}}